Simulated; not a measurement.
{"formula": "Ca4BiPO", "space_group": "I4mm", "property": "surface energy and band edges", "of": {"face": "(1 1 2)", "terminations": ["half a plane of O, with Bi at 0.98 Å beneath it as cut", "half a plane of O, with P at 0.66 Å beneath it as cut"]}, "method": {"name": "r²SCAN on a slab, with HSE06 for the band edges that are marked so", "program": "dft", "known_error": "We haven't tested such a face's values against measurement."}, "notes": ["The cut leaves half of one plane on each side, and a face that ends in a whole plane can have very different values.", "The slab's two sides differ, so its energy and stress are their means, and any pair of numbers is in the order of the terminations.", "The slab is bare and stoichiometric. A learned potential (PET-OMat) chose its cut and starting positions, from which r²SCAN relaxed it, with its middle held. A reconstruction may have been missed.", "The remaining notes are on the crystal's structure and ground state.", "Without spin–orbit coupling, the gap in r²SCAN of a compound of Pb, Bi or Po can be far wider than the real one, as it is in PbTe and Bi₂Te₃.", "With spin–orbit coupling a gap in r²SCAN is usually too narrow, so it needn't be nearer the real one than the gap without."], "caution": "Some of these results are doubtful; see the notes after them.", "values": {"mean_surface_energy_J_per_m2": 0.87, "ionisation_energy_eV": null, "electron_affinity_eV": null, "mean_tensile_surface_stress_averaged_over_directions_N_per_m": 0.0, "outer_atoms_move_out_from_slab_middle_A": [{"O": -0.53}, {"O": -0.23}]}, "structure": {"cell": {"a": 4.585, "c": 16.238}, "sites": [["Ca", "2a", 0, 0, 0], ["Ca", "2a", 0, 0, 0.3528], ["Ca", "4b", 0, 0.5, 0.1549], ["Bi", "2a", 0, 0, 0.8031], ["P", "2a", 0, 0, 0.5308], ["O", "2a", 0, 0, 0.1409]], "relaxed_in": "r²SCAN", "starting_structure": "a calculated one from the Open Quantum Materials Database", "slab": {"atoms": 84, "thickness_A": 18.1, "surface_cell": {"a": 8.74, "b": 12.97, "gamma": 90.0}}}, "ground_state": {"method": "r²SCAN", "program": "dft", "energy_above_hull_meV_per_atom": 7, "magnetic_order": "none"}, "notes_on_the_results": {"notes": ["Once relaxed, the slab seems to have an electric field inside, which tilts its levels from one face to the other. So its levels are unreliable, and aren't given as values.", "Relaxing forms new Ca–O bonds of 2.12 Å in place of severed ones.", "The cut breaks 7.1 Ca–Bi (3.32 to 3.34 Å), 7.1 Ca–P (3.05 to 3.28 Å) and 4.4 Ca–O (2.29 to 2.30 Å) bonds per nm², for the two new faces together.", "The values leave out spin–orbit coupling, which takes the crystal's gap from 1.44 to 1.01 eV, and can move both band edges.", "Another cut of this face, which the learned potential puts about as low or lower, wasn't calculated to the end or failed a check."]}, "run_times": {"this_property": ["The learned potential PET-OMat, first guess at the structure, which DFT may not use (7 atoms): 7 s on 4 vCPUs (AMD EPYC).", "The learned potential PET-OMat, screening and relaxations of candidate slabs, 6 runs (at most 128 atoms): from 41 s (1 face) to 3.0 min (13 faces) on 16 vCPUs, summing to 7.0 min.", "r²SCAN single point, 15 runs: from 11 s (7 atoms, 75 k-points) to 4.2 min (7 atoms, 1,386 k-points) on 4 vCPUs (Intel Xeon), summing to 19 min.", "r²SCAN single point, 26 runs: from 17 s (42 atoms, 12 k-points, cell with vacuum) to 8.9 min (84 atoms, 30 k-points, cell with vacuum) on 16 vCPUs, summing to 56 min.", "r²SCAN relaxation in a fixed cell, 7 runs (cell with vacuum): from 27 s (28 atoms, 6 k-points, 5 steps) to 3.3 min (56 atoms, 24 k-points, 6 steps) on 16 vCPUs, summing to 8.1 min.", "r²SCAN single point with band energies, 2 runs (12 k-points, cell with vacuum): 39 s (42 atoms, bands at 20 k-points) and 6.7 min (84 atoms, bands at 14 k-points) on 16 vCPUs.", "r²SCAN single point with band energies, 2 runs (7 atoms, bands at 1 k-point): 8 s (75 k-points) and 18 s (147 k-points) on 4 vCPUs (Intel Xeon).", "HSE06 single point with band energies (7 atoms, 147 k-points, bands at 2 k-points): 16 s on 16 vCPUs (Intel Xeon).", "HSE06 single point, 3 runs (cell with vacuum): from 18 s (28 atoms, 4 k-points) to 3.8 min (56 atoms, 4 k-points) on 16 vCPUs, summing to 7.5 min.", "Together these used 24 vCPU-hours.", "These runs were for 10 cuts of its faces together."]}}